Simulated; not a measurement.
{"formula": "NdN", "space_group": "Fm-3m", "property": "relaxed structure and ground state", "method": {"name": "SCAN", "program": "VASP 6.6.1", "in_general": "The crystal is relaxed with density functional theory in VASP, a plane-wave PAW code, using SCAN, a meta-GGA functional, with spin. DFT starts from a learned potential's guess (PET-MAD or PET-OMat) where that lies near the starting structure, and from the starting structure too where the guess goes far. A few collinear magnetic orders are tried wherever a moment survives, and the relaxation keeps the starting symmetry unless such an order lowers it. All this is at 0 K, for perfectly ordered crystals, without zero-point energy, spin–orbit coupling, a Hubbard U or long-range dispersion forces. VASP gives the energies, forces and stresses, and our own optimiser moves the atoms and the cell, with the stress corrected for the finite cutoff.", "caveats": ["Holding 4f in the core can leave false steps in formation energy against La and Lu, which keep it in the valence. We haven't measured them in SCAN. A frozen 4f shell overstates the lanthanides' contraction. In our r²SCAN tests against measured cells, insulators' volumes were typically 2% too large with Pr or Nd and 1 to 2% too small with Dy to Tm, against 0.5% too large with Y, La or Lu.", "Our PAW files hold the 4f electrons of Nd in the core, as those of a trivalent ion, so its 4f moments and levels are left out unless a method treats that shell by name."]}, "notes": ["Nd is calculated as trivalent, with its 4f electrons held in the core, so their moment and levels are left out.", "Holding 4f in the core can leave false steps in formation energy against La and Lu, which keep it in the valence. We haven't measured them in SCAN. A frozen 4f shell overstates the lanthanides' contraction. In our r²SCAN tests against measured cells, insulators' volumes were typically 2% too large with Pr or Nd and 1 to 2% too small with Dy to Tm, against 0.5% too large with Y, La or Lu."], "structure": {"cell": {"a": 5.147}, "sites": [["Nd", "4a", 0, 0, 0], ["N", "4b", 0.5, 0.5, 0.5]], "relaxed_in": "SCAN", "starting_structure": "a measured one from the Crystallography Open Database", "before_relaxation": {"space_group": "Fm-3m", "cell": {"a": 5.132}, "sites": [["Nd", "4a", 0, 0, 0], ["N", "4b", 0.5, 0.5, 0.5]]}}, "values": {"volume_Å3_per_atom": 17.04, "density_g_per_cm3": 7.71, "formation_energy_eV_per_atom": -1.599, "band_gap_eV": 0.13, "least_direct_gap_eV": 0.19, "magnetic_order_without_4f_moments": "none"}, "measured": ["Measured at an unlisted temperature: a = 5.132 Å (Monatshefte für Chemie 111, 945, 1980; COD 1537963). The relaxed volume is 0.9% larger."], "notes_on_the_results": {"notes": ["Relaxed NdN: space group Fm-3m, 2 atoms in the primitive cell, 17.04 Å³ per atom, 7.71 g/cm³", "Neighbours: Nd has 6 N at 2.57 Å and 12 Nd at 3.64 Å [NdN₆ octahedron]. N has 6 Nd at 2.57 Å.", "Formation energy: −1.599 eV per atom, from double hcp Nd (space group P6_3/mmc) and N₂ molecules.", "Magnetism: no moments survive from a start with parallel spins. Nd's 4f moment is left out, since its 4f electrons are held in the core.", "Band gap (SCAN): 0.13 eV, indirect, from Γ to X. The least direct gap is 0.19 eV, at X."]}, "run_times": {"this_calculation": ["VASP, SCAN single point, 3 runs (2 atoms): from 35 s (5×5×5 k-mesh, spin-polarised, light settings) to 48 s (12×12×12 k-mesh) on 4 vCPUs (AMD EPYC), summing to 2.0 min.", "The learned potential PET-OMat, finite-difference Hessian to precondition DFT's relaxation (2 atoms): 11 s on 4 vCPUs (AMD EPYC).", "VASP, SCAN relaxation (2 atoms, 7×7×7 k-mesh, 2 steps): 70 s on 4 vCPUs (AMD EPYC).", "VASP, SCAN single point with band energies (2 atoms, 8×8×8 k-mesh, bands at 148 k-points): 2.1 min on 4 vCPUs (AMD EPYC).", "Together these used 22 vCPU-minutes."]}}